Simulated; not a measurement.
{"formula": "Y5SbTe5", "space_group": "C2/m", "property": "relaxed structure and formation energy", "method": {"name": "r²SCAN+rVV10", "program": "dft"}, "notes": ["A learned potential took the relaxation's first steps, and DFT finished it. No distortion of lower symmetry was looked for, except any that an order of spins or orbitals brings, so the crystal may be unstable against one.", "The values with spin–orbit coupling rest on a further run, with no atom moved. All the others leave it out.", "The hull is built from a list of measured and predicted phases of these elements, in the same method. Most of those were relaxed by a learned potential and then loosely by DFT, which in a few left the potential's cell as it was.", "In our tests the cohesive energies of 22 transition metals missed by 0.4 eV per atom on average, and a compound carries its elements' errors in proportion.", "The states at the Fermi level are averaged over about 0.1 eV.", "A label such as Y1 counts that element's sites, in the structure's order.", "The formation energy is relative to hcp Y (ferromagnetic in r²SCAN+rVV10, unlike the real metal; the moments lower that metal by about 40 meV per Y atom), rhombohedral Sb and trigonal Te.", "Our list of phases has no other structure of this formula, so none was compared."], "structure": {"cell": {"a": 13.679, "b": 6.145, "c": 8.643, "beta": 108.38}, "sites": [["Y", "2a", 0, 0, 0], ["Y", "4i", 0.3368, 0, 0.1689], ["Y", "4i", 0.3374, 0, 0.6684], ["Sb", "2b", 0, 0.5, 0], ["Te", "2d", 0, 0.5, 0.5], ["Te", "4i", 0.1648, 0, 0.3372], ["Te", "4i", 0.1658, 0, 0.8289]], "relaxed_in": "r²SCAN+rVV10", "before_relaxation": {"source": "a calculated one from the Alexandria database", "space_group": "C2/m", "cell": {"a": 13.738, "b": 6.189, "c": 8.687, "beta": 108.44}, "sites": [["Y", "2a", 0, 0, 0], ["Y", "4i", 0.336, 0, 0.168], ["Y", "4i", 0.3371, 0, 0.6684], ["Sb", "2b", 0, 0.5, 0], ["Te", "2d", 0, 0.5, 0.5], ["Te", "4i", 0.1645, 0, 0.3371], ["Te", "4i", 0.1654, 0, 0.828]]}}, "values": {"formation_energy_eV_per_atom": -1.629, "energy_above_hull_meV_per_atom": 0, "cohesive_energy_eV_per_atom": 5.0, "band_gap_eV": 0.0, "states_at_fermi_level_per_eV_per_atom": 0.32, "unenhanced_sommerfeld_coefficient_mJ_per_K2_per_mol_of_atoms": 0.75, "density_g_per_cm3": 5.8, "volume_Å3_per_atom": 31.34, "magnetic_order": "none", "formation_energy_with_spin_orbit_eV_per_atom": -1.622, "band_gap_with_spin_orbit_eV": 0.0, "states_at_fermi_level_with_spin_orbit_per_eV_per_atom": 0.32, "dimensions_of_bonding": 3, "is_polar": false, "nearest_neighbours_Å": {"Y–Sb": 3.02, "Y–Te": 3.02}, "neighbours": {"Y1": "4 Te at 3.07 Å and 2 Sb at 3.07 Å", "Y2 and Y3": "5 Te at 3.02 to 3.13 Å and 1 Sb at 3.02 to 3.03 Å", "Sb": "6 Y (2 at 3.02, 2 at 3.03 and 2 at 3.07 Å) [octahedron]", "Te1": "4 Y at 3.02 Å", "Te2 and Te3": "5 Y at 3.07 to 3.13 Å"}, "lowest_mixture_of_other_formulas": [{"formula": "Y3Te4", "space_group": "C2/m", "share_of_atoms": 0.477, "formation_energy_eV_per_atom": -1.682, "structure_is_by_analogy": true}, {"formula": "Y3Sb2Te", "space_group": "Immm", "share_of_atoms": 0.273, "formation_energy_eV_per_atom": -1.506, "structure_is_from": "OQMD"}, {"formula": "Y5Te6", "space_group": "C2/m", "share_of_atoms": 0.25, "formation_energy_eV_per_atom": -1.663, "structure_is_from": "Alexandria"}], "energy_above_that_mixture_meV_per_atom": 0}, "notes_on_the_results": {"notes": ["Through its 4 Te, Y1 shares edges with 2 Y, and corners with 12 Y (Y–Te–Y 89 to 178°). Through its 5 Te, Y2 shares edges with 6 Y, and corners with 7 Y (Y–Te–Y 88 to 180°). Through its 5 Te, Y3 shares edges with 5 Y, and corners with 9 Y (Y–Te–Y 88 to 180°). That count leaves out Sb.", "The relaxed crystal is itself among the listed phases, one from Alexandria.", "No lower state came from starting with parallel spins."], "on_the_method": {"known_error": "On compounds with a large volume per atom in our tests, it missed measured formation enthalpies by 0.06 eV per atom and volumes by 1.7% on average. Its competing phases and elements may have used any of our builds. Put on one zero, their energies agreed within 0.13 meV per atom in nine of ten, but about one magnetic run in fifty ended in another state."}}, "run_times": {"relaxation_and_ground_state": ["The learned potential PET-MAD, first guess at the structure, which DFT may not use (11 atoms): 11 s on 4 vCPUs (AMD EPYC).", "r²SCAN+rVV10 single point (11 atoms, 30 k-points, spin-polarised): 18 s on 4 vCPUs (AMD EPYC).", "r²SCAN+rVV10 single point, 4 runs (11 atoms): from 8 s (108 k-points, light settings) to 14 s (288 k-points) on 16 vCPUs (AMD EPYC), summing to 42 s.", "r²SCAN+rVV10 relaxation (11 atoms, 120 k-points, 4 steps): 13 s on 16 vCPUs (AMD EPYC).", "r²SCAN+rVV10 single point with band energies (11 atoms, 162 k-points, bands at 199 k-points): 21 s on 16 vCPUs (AMD EPYC).", "r²SCAN+rVV10 single point with density of states (11 atoms, 75 k-points, 600-point k-mesh for the density of states): 14 s on 16 vCPUs (AMD EPYC).", "r²SCAN+rVV10+SOC single point with density of states (11 atoms, 75 k-points, 600-point k-mesh for the density of states): 49 s on 16 vCPUs (AMD EPYC).", "Together these used 39 vCPU-minutes."]}}